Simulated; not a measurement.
{"formula": "Cr3AlC", "space_group": "Pm-3m", "property": "magnetic ground state among collinear orders", "method": {"name": "r²SCAN", "program": "dft", "known_error": "On metals of V to Ni other than oxides and halides in our tests, it told rightly whether a magnet has a net moment or is an antiferromagnet in 82 of 96, made strong magnets' net moments 14% too large on average, and gave moments to 13 of 22 that have no magnetic order. Its competing phases and elements may have used any of our builds. Put on one zero, their energies agreed within 0.13 meV per atom in nine of ten, but about one magnetic run in fifty ended in another state."}, "notes": ["The moments are spins alone, and a site's is that within a sphere whose radius is about 0.4 of its atom's shortest bond.", "Moments that are too large can reverse the polarisation's sign, as they do in iron.", "r²SCAN puts the magnetic metals Cr, Fe and Co too low in energy beside many of their compounds, so one that has been made can seem unstable, most of all where that element is among its competing phases.", "In our tests r²SCAN made most magnetic metals' net moments too large, a few by over half. A weak moment can be several times too large, and even a large one may not be real."], "caution": "Some of these results are doubtful; see the notes after them.", "values": {"magnetic_order": "ferromagnetic", "kind_of_order_is_decided_in_this_method": true, "net_moment_μB_per_formula_unit": 7.0, "magnetisation_T": 1.33, "site_moments_μB": {"Cr": 1.98, "Al": -0.18, "C": -0.22}, "spin_polarisation_at_fermi_level_percent": -24, "list_of_orders": [{"order": "parallel spins", "energy_meV_per_magnetic_atom": 0}, {"order": "spins opposed in 2/3 of the Cr–Cr pairs at 2.79 Å and none of the bridged Cr–Cr pairs at 3.94 Å", "energy_meV_per_magnetic_atom": 4.9}, {"order": "spins opposed in 1/4 of the Cr–Cr pairs at 2.79 Å and half of the bridged Cr–Cr pairs at 3.94 Å", "energy_meV_per_magnetic_atom": 16.6}]}, "structure": {"cell": {"a": 3.945}, "sites": [["Cr", "3c", 0, 0.5, 0.5], ["Al", "1a", 0, 0, 0], ["C", "1b", 0.5, 0.5, 0.5]], "relaxed_in": "r²SCAN", "starting_structure": "a calculated one from the Alexandria database"}, "ground_state": {"method": "r²SCAN", "program": "dft", "energy_above_hull_meV_per_atom": 86}, "notes_on_the_results": {"notes": ["By their coarse meshes of k-points, the list's energies can be several meV off.", "The polarisation is averaged over about 0.1 eV, and is negative since it favours the minority spin.", "This is the lowest state found from 12 collinear starts. The list's distances and energies, per Cr, are from rougher runs with fewer k-points, on the structure relaxed from parallel spins. With the two compared states relaxed and with the full k-points, the best other state lies 6.0 meV per Cr higher. The list leaves out further states, from +35 up."]}}